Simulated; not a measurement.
{"formula": "LaYAu", "space_group": "P4/nmm", "property": "orbital make-up of the electronic states", "method": {"name": "r²SCAN, with Löwdin's projections of the states", "program": "our DFT code", "known_error": "In our tests on 61 crystals, our DFT code and VASP agreed within 0.05 eV on a centre and 1 point on a share nine times in ten, but another choice of orbitals often changes a share by 10 to 60% of itself, and typically moves a centre by 0.1 eV, or by 0.3 for an early metal's d and 0.7 for a metal's p."}, "notes": ["Our DFT code projects the states on free atoms' orbitals, made orthogonal by Löwdin's method, and our own script averages over energy, so counts and shares are approximate.", "A shell's centre is the mean energy of the middle 80% of its filled states, over all its element's atoms, and its marks are the means around their 10% and 90% points. Its count includes its share of the bonds, so a formally empty shell has one too.", "Energies are from the Fermi level, and states are counted down to −12 eV, or −17 for La 5d and Y 4d. A shell may have gaps between its marks, so its centre is a mean and needn't be a level. Weight in a distant band can pull a mark far out, and the centre too.", "Densities of states are of both spins, and are converged to about 5%, except beside narrow peaks and in dips. Those at the Fermi level are averaged over about 0.1 eV, so beside a steep edge they take in its tail.", "The rest of the states lies in shells that aren't named, such as most elements' outer s, or in no orbital, as between the atoms. Most metals' empty p shells aren't projected on, so their neighbours' counts and shares take in part of that weight.", "The d shells of La and Y are wide enough to take in part of the neighbours' states, so their weight in the filled states and at the Fermi level can be too high.", "The f shell of La is empty in the free atom, so its count is mixed in from other states, and its weight in the filled states and at the Fermi level depends much on the projection.", "These states are calculated without spin–orbit coupling, which would split Au 5d."], "structure": {"origin_choice": 2, "cell": {"a": 4.94, "c": 7.317}, "sites": [["La", "2c", 0.25, 0.25, 0.3846], ["Y", "2a", 0.75, 0.25, 0], ["Au", "2c", 0.25, 0.25, 0.7826]], "relaxed_in": "r²SCAN", "starting_structure": "a calculated one from the Alexandria database"}, "values": {"filled_shells": {"La 5d": {"electrons_per_atom": 2.3, "centre_eV": -1.1, "lower_mark_eV": -4.7, "upper_mark_eV": -0.2}, "La 4f": {"electrons_per_atom": 0.1, "centre_eV": -1.51, "lower_mark_eV": -5.1, "upper_mark_eV": -0.1}, "Y 4d": {"electrons_per_atom": 2.1, "centre_eV": -1.78, "lower_mark_eV": -5.0, "upper_mark_eV": -0.2}, "Au 5d": {"electrons_per_atom": 9.5, "centre_eV": -5.02, "lower_mark_eV": -5.2, "upper_mark_eV": -4.8}}, "states_at_the_fermi_level_per_eV_per_atom": 0.91, "mean_states_per_eV_per_atom_in_ranges_from_the_fermi_level": {"−1.5 to 0 eV": 0.88, "−0.3 to 0 eV": 1.23, "0 to 0.3 eV": 0.68, "0 to 1.5 eV": 1.05}, "shares_at_the_fermi_level_percent": {"La 5d": 40, "Y 4d": 31, "La 4f": 3, "Au 5d": 2, "the rest": 23}, "states_at_the_fermi_level_per_eV_per_atom_of_its_element": {"La 5d": 1.09, "La 4f": 0.094, "Y 4d": 0.86, "Au 5d": 0.057}}, "ground_state": {"method": "r²SCAN", "program": "our DFT code", "energy_above_hull_meV_per_atom": 22, "magnetic_order": "none"}, "notes_on_the_results": {"notes": ["Within 1.5 eV of the Fermi level the density of states, per eV and atom and averaged over about 0.1 eV, is highest (2.78) at the upper end of that range. Within 1.5 eV of the Fermi level it is lowest (0.21) at −1.00 eV."]}, "run_times": {"this_property": ["Our DFT code, r²SCAN single point with density of states (6 atoms, 245 k-points, 1,521-point k-mesh for the density of states): 28 s on 4 vCPUs (AMD EPYC)."]}}